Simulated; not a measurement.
{"formula": "NiPS", "space_group": "P2_13", "property": "magnetic moments under pressure", "method": {"name": "r²SCAN, from cells of slightly less and more volume with the shape and atoms relaxed, at 0 K", "program": "dft", "known_error": "In our tests of r²SCAN on three strongly magnetic metals, the net moment's fall with pressure was within 12% of the measured one in two of them, but three times too small in YFe₂, and in 29 crystals whose d ln m/d ln V was 1 or more, another meta-GGA found no magnetic order in half, and typically differed by a factor of two in the rest."}, "notes": ["The remaining notes are on the crystal's structure and ground state.", "A real form can lie above another if it is made at high pressure or temperature. DFT can also misrank two forms, as r²SCAN puts rutile above anatase, and hcp Co above bcc."], "caution": "The crystal's structure or ground state is in some doubt; see the notes after the results.", "values": {"log_moment_slope_with_log_volume": 2.34, "hydrostatic_bulk_modulus_GPa": 121}, "structure": {"cell": {"a": 5.54}, "sites": [["Ni", "4a", 0.0056, 0.0056, 0.0056], ["P", "4a", 0.611, 0.611, 0.611], ["S", "4a", 0.3887, 0.3887, 0.3887]], "relaxed_in": "r²SCAN", "starting_structure": "a measured one from the Crystallography Open Database"}, "ground_state": {"method": "r²SCAN", "program": "dft", "energy_above_hull_meV_per_atom": 32, "magnetic_order": "ferromagnetic", "kind_of_order_is_decided_in_this_method": false}, "notes_on_the_results": {"notes": ["With 0.5% less and more volume (steps of 0.005 in ln V), and the shape and atoms relaxed, in the same magnetic order, the pressure changes by +0.611 and −0.595 GPa, which is a bulk modulus of 121 GPa.", "The integral of the spin density's size, which is 0.23 μB per atom, changes by −1.15% when squeezed and by +1.20% when stretched, so d ln m/d ln V is 2.34. The net moment changes by −0.0049 and +0.0052 μB per formula unit.", "The usual steps of 2%, with a looser tolerance on the forces, were set aside, since their pressures changed unevenly and a cell's spin density had fallen by over half, or doubled. That may be the crystal's own response, in which case these results hold only for small changes of volume, or it may be numerical, as where a run ends in a higher electronic state.", "The three cells that give the values were all relaxed in the DFT code. The run times, inputs and messages also cover those of the larger steps.", "The remaining notes are on the crystal's structure and ground state.", "The crystal lies 32 meV per atom above another structure of this formula, one built by analogy with a form of PdPS, in space group Pbcn.", "The magnetic order is undecided, since the lowest states are too close to rank with confidence. DFT often gives a metal weak moments that the real one lacks, so this one's may not be real."]}, "run_times": {"this_property": ["r²SCAN relaxation in a fixed cell, 4 runs (12 atoms, 9×9×9 k-mesh, spin-polarised): from 21 s (3 steps) to 68 s (4 steps) on 16 vCPUs, summing to 2.6 min.", "r²SCAN relaxation in a fixed cell, 3 runs (12 atoms, 9×9×9 k-mesh, spin-polarised, 4 steps): 2.0 to 4.1 min each on 4 vCPUs (Intel Xeon), summing to 9.5 min.", "Together these used 79 vCPU-minutes."]}}